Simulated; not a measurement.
{"formula": "Ni2TiIn", "space_group": "P4/mmm", "property": "relaxed structure and formation energy", "method": {"name": "r²SCAN", "program": "dft", "known_error": "On alloys and other crystals with few anions or none in our tests, it missed measured formation enthalpies by 0.05 eV per atom and volumes by 1.5% on average. Its competing phases and elements may have used any of our builds. Put on one zero, their energies agreed within 0.13 meV per atom in nine of ten, but about one magnetic run in fifty ended in another state."}, "notes": ["A learned potential took the relaxation's first steps, and DFT finished it. No distortion of lower symmetry was looked for, except any that an order of spins or orbitals brings, so the crystal may be unstable against one.", "The hull is built from a list of measured and predicted phases of these elements, in the same method. Most of those were relaxed by a learned potential and then loosely by DFT, which in a few left the potential's cell as it was.", "In our tests the cohesive energies of 22 transition metals missed by 0.4 eV per atom on average, and a compound carries its elements' errors in proportion.", "The states at the Fermi level are averaged over about 0.1 eV.", "The relaxed crystal is itself among the listed phases, one from the Materials Project."], "values": {"formation_energy_eV_per_atom": -0.35, "energy_above_hull_meV_per_atom": 40, "cohesive_energy_eV_per_atom": 4.45, "band_gap_eV": 0.0, "states_at_fermi_level_per_eV_per_atom": 0.5, "unenhanced_sommerfeld_coefficient_mJ_per_K2_per_mol_of_atoms": 1.17, "density_g_per_cm3": 8.12, "volume_Å3_per_atom": 14.31, "magnetic_order": "none", "dimensions_of_bonding": 3, "is_polar": false, "nearest_neighbours_Å": {"Ni–Ti": 2.53, "Ni–In": 2.79}, "neighbours": {"Ni": "4 Ti at 2.53 Å, 5 Ni (1 at 2.58 and 4 at 3.07 Å) and 4 In at 2.79 Å", "Ti": "8 Ni at 2.53 Å, 2 In at 3.03 Å and 4 Ti at 3.07 Å", "In": "8 Ni at 2.79 Å, 2 Ti at 3.03 Å and 4 In at 3.07 Å"}, "lowest_mixture_of_other_formulas": [{"formula": "Ti2Ni2In", "space_group": "P4_2/mnm", "share_of_atoms": 0.446, "formation_energy_eV_per_atom": -0.444, "structure_is_from": "the Materials Project"}, {"formula": "TiNi3", "space_group": "P6_3/mmc", "share_of_atoms": 0.286, "formation_energy_eV_per_atom": -0.465, "structure_is_from": "the Materials Project"}, {"formula": "Ni2In3", "space_group": "P-3m1", "share_of_atoms": 0.268, "formation_energy_eV_per_atom": -0.223, "structure_is_from": "the Materials Project"}], "energy_above_that_mixture_meV_per_atom": 40}, "measured": ["Measured on Ni2TiIn (Fm-3m): formation enthalpy -114 kJ/mol (298 K, direct reaction calorimetry)."], "structure": {"cell": {"a": 3.071, "c": 6.068}, "sites": [["Ni", "2g", 0, 0, 0.2124], ["Ti", "1c", 0.5, 0.5, 0], ["In", "1d", 0.5, 0.5, 0.5]], "relaxed_in": "r²SCAN", "before_relaxation": {"source": "a calculated one from the Open Quantum Materials Database", "space_group": "P4/mmm", "cell": {"a": 3.088, "c": 6.087}, "sites": [["Ni", "2g", 0, 0, 0.2118], ["Ti", "1c", 0.5, 0.5, 0], ["In", "1d", 0.5, 0.5, 0.5]]}}, "notes_on_the_results": {"notes": ["The formation energy is relative to ferromagnetic fcc Ni, ω-Ti (lower in r²SCAN than its usual form) and tetragonal In.", "Another structure of this formula, one from the Materials Project in space group Fm-3m, lies 19 meV per atom below the crystal. That structure has a formation energy of −0.369 eV per atom and 14.0 Å³ per atom, and is listed with 4 atoms in its primitive cell. On its own mesh of k-points, that structure's gap is zero in r²SCAN. The Materials Project or the COD lists a sample in that space group.", "No lower state came from starting with parallel spins."]}, "run_times": {"relaxation_and_ground_state": ["The learned potential PET-OMat, first guess at the structure, which DFT may not use (4 atoms): 8 s on 4 vCPUs (AMD EPYC).", "r²SCAN single point, 4 runs (4 atoms): from 5 s (512 k-points, light settings) to 9 s (512 k-points, spin-polarised, light settings) on 4 vCPUs (AMD EPYC), summing to 27 s.", "r²SCAN relaxation (4 atoms, 648 k-points, 5 steps): 8 s on 4 vCPUs (AMD EPYC).", "r²SCAN relaxation (4 atoms, 3,584 k-points, 5 steps): 12 s on 16 vCPUs (AMD EPYC).", "r²SCAN single point with band energies (4 atoms, 810 k-points, bands at 337 k-points): 9 s on 4 vCPUs (AMD EPYC).", "Together these used 6.7 vCPU-minutes."]}}